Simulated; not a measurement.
{"formula": "CsRb3Hg2Pb2", "space_group": "Pm", "property": "relaxed structure and formation energy", "method": {"name": "r²SCAN", "program": "our DFT code", "known_error": "On alloys and other crystals with few anions or none in our tests, it missed measured formation enthalpies by 0.05 eV per atom and volumes by 1.5% on average. Its competing phases and elements may have used any of our builds. Put on one zero, their energies agreed within 0.13 meV per atom in nine of ten, but about one magnetic run in fifty ended in another state."}, "notes": ["A learned potential took the relaxation's first steps, and DFT finished it. No distortion of lower symmetry was looked for, except any that an order of spins or orbitals brings, so the crystal may be unstable against one.", "The values with spin–orbit coupling rest on a further run, with no atom moved. All the others leave it out. In our tests on six compounds, our DFT code and VASP differed by 0.01 eV per atom on average in the coupling's effect on the formation energy.", "The hull is built from a list of measured and predicted phases of these elements, in the same method. Most of those were relaxed by a learned potential and then loosely by DFT, which in a few left the potential's cell as it was.", "Without spin–orbit coupling, which lowers free atoms of Tl, Pb, Bi and Po, the cohesive energy is too high.", "A label such as Rb1 counts that element's sites, in the structure's order.", "Our list of phases has no other structure of this formula, so none was compared.", "Without spin–orbit coupling, the gap in r²SCAN of a compound of Pb, Bi or Po can be far wider than the real one, as it is in PbTe and Bi₂Te₃."], "caution": "Some of these results are doubtful; see the notes after them.", "structure": {"cell": {"a": 7.101, "b": 7.13, "c": 7.357, "beta": 107.82}, "sites": [["Cs", "1a", 0, 0, 0], ["Rb", "1a", 0.3387, 0, 0.6661], ["Rb", "1b", 0.0308, 0.5, 0.3273], ["Rb", "1b", 0.6843, 0.5, 0.6567], ["Hg", "2c", 0.5206, 0.2505, 0.1592], ["Pb", "1a", 0.7642, 0, 0.4364], ["Pb", "1b", 0.2582, 0.5, 0.8953]], "relaxed_in": "r²SCAN", "before_relaxation": {"source": "a calculated one from the Open Quantum Materials Database", "space_group": "Pm", "cell": {"a": 7.221, "b": 7.017, "c": 7.332, "beta": 106.15}, "sites": [["Cs", "1a", 0, 0, 0], ["Rb", "1a", 0.3433, 0, 0.652], ["Rb", "1b", 0.04, 0.5, 0.3429], ["Rb", "1b", 0.6888, 0.5, 0.6846], ["Hg", "2c", 0.523, 0.2501, 0.1672], ["Pb", "1a", 0.7789, 0, 0.4446], ["Pb", "1b", 0.2532, 0.5, 0.9024]]}}, "values": {"formation_energy_eV_per_atom": -0.308, "energy_above_hull_meV_per_atom": 10, "cohesive_energy_eV_per_atom": 1.49, "band_gap_eV": 0.41, "gap_is_direct": false, "least_direct_gap_eV": 0.47, "density_g_per_cm3": 5.64, "volume_Å3_per_atom": 44.33, "magnetic_order": "none", "formation_energy_with_spin_orbit_eV_per_atom": -0.341, "band_gap_with_spin_orbit_eV": 0.41, "least_direct_gap_with_spin_orbit_eV": 0.5, "dimensions_of_bonding": 3, "is_polar": true, "nearest_neighbours_Å": {"Hg–Pb": 2.86, "Rb–Hg": 3.88, "Rb–Pb": 3.89, "Cs–Rb": 3.93}, "neighbours": {"Cs": "7 Rb at 3.93 to 4.75 Å, 4 Hg (2 at 3.95 and 2 at 4.31 Å) and 4 Pb (1 at 3.97, 1 at 4.05 and 2 at 4.19 Å)", "Rb1": "4 Pb (1 at 3.89, 1 at 3.91 and 2 at 4.06 Å), 2 Hg at 3.89 Å, 3 Cs (1 at 3.93, 1 at 4.59 and 1 at 4.75 Å) and 4 Rb (2 at 4.34 and 2 at 4.51 Å) [2 more Hg at 4.66 Å]", "Rb2": "4 Hg (2 at 3.88 and 2 at 4.41 Å), 5 Rb (1 at 3.95 and 4 at 4.51 to 4.79 Å), 4 Pb (1 at 3.98, 1 at 3.99 and 2 at 4.23 Å) and 2 Cs at 4.27 Å", "Rb3": "2 Hg at 3.91 Å, 4 Pb (1 at 3.91, 1 at 3.93 and 2 at 4.03 Å), 5 Rb at 3.95 to 4.79 Å and 2 Cs at 4.54 Å [2 more Hg at 4.56 Å]", "Hg": "2 Pb at 2.86 Å (176° apart), 2 Hg at 3.56 and 3.57 Å, 4 Rb (3 at 3.88 to 3.91 and 1 at 4.41 Å) and 2 Cs at 3.95 and 4.31 Å", "Pb1 and Pb2": "2 Hg at 2.86 Å (77° apart), 6 Rb at 3.89 to 4.23 Å and 2 Cs at 3.97 to 4.19 Å"}, "lowest_mixture_of_other_formulas": [{"formula": "RbHg", "space_group": "P-1", "share_of_atoms": 0.5, "formation_energy_eV_per_atom": -0.25, "structure_is_by_analogy": true}, {"formula": "CsPb", "space_group": "I4_1/acd", "share_of_atoms": 0.25, "formation_energy_eV_per_atom": -0.406, "structure_is_by_analogy": true}, {"formula": "RbPb", "space_group": "I4_1/acd", "share_of_atoms": 0.25, "formation_energy_eV_per_atom": -0.366, "structure_is_from": "the Materials Project"}], "energy_above_that_mixture_meV_per_atom": 10}, "notes_on_the_results": {"notes": ["With a gap as narrow as this crystal's, r²SCAN can put the wrong valley lowest, as it does in Ge.", "The formation energy is relative to bcc Cs, bcc Rb, solid Hg and fcc Pb.", "No moments survive from a start with parallel spins.", "The band gap is indirect, from the zone-boundary point k = (0.5, 0, −0.5) to Γ. The least direct gap lies at Γ. Here k is in the reciprocal axes of the conventional cell.", "Spin–orbit coupling changes the gap by at most a third, and on average narrows the direct gaps by under a third of the least one, so the bands are taken not to be inverted by it."]}, "run_times": {"relaxation_and_ground_state": ["The learned potential PET-MAD, first guess at the structure, which DFT may not use (8 atoms): 25 s on 4 vCPUs (AMD EPYC).", "Our DFT code, r²SCAN single point, 3 runs (8 atoms): from 24 s (36 k-points) to 58 s (128 k-points) on 4 vCPUs (Intel Xeon), summing to 2.0 min.", "Our DFT code, r²SCAN relaxation, 2 runs (8 atoms): 7 s (48 k-points, 6 steps) and 29 s (120 k-points, 5 steps) on 16 vCPUs.", "Our DFT code, r²SCAN single point with band energies (8 atoms, 72 k-points, bands at 107 k-points): 8 s on 16 vCPUs (AMD EPYC).", "Our DFT code, r²SCAN single point with band energies (8 atoms, 72 k-points, bands at 10 k-points): 34 s on 4 vCPUs (Intel Xeon).", "Our DFT code, r²SCAN+SOC single point with band energies, 2 runs (8 atoms, 36 k-points): 9 s (with a search for the band edges over many further k-points) and 28 s (bands at 13 k-points) on 16 vCPUs.", "Together these used 33 vCPU-minutes."]}}